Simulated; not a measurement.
{"formula": "Zr2Pd3Au", "space_group": "P4mm", "property": "plasma frequency and Fermi velocity", "method": {"name": "r²SCAN", "program": "The DFT code and BoltzTraP2 26.3.1", "known_error": "In our tests on 28 metals, its plasma frequencies missed the measured ones by 13% in the median and were mostly too high, most of all in the magnets Fe and FeSn, at 1.7 and 2.6 times the measured."}, "notes": ["BoltzTraP2 interpolated the bands from 192 irreducible k-points. The sums over the Fermi surface are at 300 K, without spin–orbit coupling. The plasma frequency is Drude's, unscreened. All electrons are taken to have one mean free path λ, which isn't calculated. Correlations that make electrons heavier are left out."], "values": {"plasma_frequency_eV": 3.99, "rms_fermi_velocity_1e5_m_per_s": 5.99, "resistivity_times_mean_free_path_1e-16_ohm_m2": 19.0, "lowest_plasma_frequency_eV": 3.46, "highest_plasma_frequency_eV": 4.24, "resistivity_times_mean_free_path_along_best_axis_1e-16_ohm_m2": 16.6, "resistivity_times_mean_free_path_along_worst_axis_1e-16_ohm_m2": 26.9}, "structure": {"cell": {"a": 3.486, "c": 8.663}, "sites": [["Zr", "1a", 0, 0, 0], ["Zr", "1b", 0.5, 0.5, 0.4883], ["Pd", "1a", 0, 0, 0.3294], ["Pd", "1a", 0, 0, 0.6542], ["Pd", "1b", 0.5, 0.5, 0.1546], ["Au", "1b", 0.5, 0.5, 0.8262]], "relaxed_in": "r²SCAN", "starting_structure": "a calculated one from the Open Quantum Materials Database"}, "ground_state": {"method": "r²SCAN", "program": "dft", "energy_above_hull_meV_per_atom": 0, "magnetic_order": "none"}, "notes_on_the_results": {"notes": ["The plasma frequency is 4.24 eV in the ab plane and 3.46 along c, with a root mean square of 3.99. On their own k-mesh, these sums have 0.30 states per eV and atom at the Fermi level.", "The resistivity times λ is 16.6 × 10⁻¹⁶ Ω m² in the ab plane and 26.9 along c, with a harmonic mean of 19.0."]}, "run_times": {"this_property": ["r²SCAN single point with band energies, 3 runs (6 atoms, 384 k-points): from 9 s (bands at 84 k-points) to 29 s (bands at 320 k-points) on 4 vCPUs (AMD EPYC), summing to 49 s.", "BoltzTraP2, band interpolation and Boltzmann transport, 2 runs (6 atoms, 3 bands): 6 s (84 irreducible k-points) and 7 s (192 irreducible k-points) on 4 vCPUs (AMD EPYC).", "Together these used 4.1 vCPU-minutes."]}}